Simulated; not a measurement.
{"formula": "MgBeTe2", "space_group": "Pmn2_1", "property": "lattice thermal conductivity", "of": {"temperature_K": 300}, "method": {"name": "the phonons' Boltzmann equation with three-phonon, four-phonon and isotope scattering, and wave-like tunnelling between branches, on forces from r²SCAN+rVV10", "program": "The DFT code, phono3py 4.13 and FourPhonon 1.3, with our own scripts for the force constants", "known_error": "In our test of r²SCAN near 300 K on 44 crystals that are bonded in three dimensions, it lay typically 13% above single crystals' measured values and 50% above polycrystals', and one in ten was off by a factor of 2."}, "notes": ["Mg and Be are ordered here on sites with like surroundings, over which a real sample may mix them at random. The conductivity is the ordered model's. Scattering by disorder is left out, so the disordered alloy's may be several times lower, above all where it mixes unlike masses.", "The conductivity is a mean over directions, for the perfect lattice as it is at 0 K, whether or not that survives to this temperature.", "The force constants were fitted to the forces in 178 randomly displaced supercells, with Born charges found by perturbation theory with r²SCAN.", "The strongest bonds set the cubic forces' share, which says little of a loosely held atom.", "The carriers' medians are weighted by the heat that each mode carries, and that of the free path needn't be the product of the other two. These medians follow whichever modes still carry the heat, so more scattering can raise them.", "Branches are counted from the lowest at each wavevector.", "The phonons' mesh has 1,309 wavevectors, and a listed mode's share of the heat is that of all its equivalent wavevectors together. The modes nearest Γ also stand for the longer waves that the mesh misses, so their shares, and those of the lowest frequencies, depend on the mesh.", "The grains' walls are taken to scatter every phonon. The values by axis within one grain have the bulk crystal's tunnelling.", "An element's sites are numbered in the order in which the structure lists them.", "Wavevectors q are in the reciprocal axes of the conventional cell.", "The values leave out spin–orbit coupling.", "The remaining notes are on the crystal's structure and ground state.", "The gap in r²SCAN+rVV10 is typically 20 to 30% too narrow, by our tests.", "With spin–orbit coupling a gap in r²SCAN+rVV10 is usually too narrow, so it needn't be nearer the real one than the gap without."], "structure": {"cell": {"a": 4.21, "b": 8.663, "c": 6.021}, "sites": [["Mg", "2a", 0, 0.1397, 0], ["Be", "2a", 0, 0.6099, 0.0027], ["Te", "2a", 0, 0.3987, 0.2755], ["Te", "2a", 0, 0.8535, 0.2079]], "relaxed_in": "r²SCAN+rVV10", "starting_structure": "a calculated one from the Alexandria database"}, "values": {"conductivity_W_per_m_K": 14, "conductivity_by_axis_W_per_m_K": {"a": 16, "b": 12, "c": 13}, "isotopically_pure_conductivity_W_per_m_K": 15, "conductivity_in_100_nm_grains_W_per_m_K": 6.5, "conductivity_by_axis_within_one_100_nm_grain_W_per_m_K": {"a": 8.2, "b": 5.6, "c": 5.7}, "frequency_below_which_heat_is_carried_in_100_nm_grains_cm-1": {"50%": 66, "90%": 109}, "percent_of_heat_by_the_lowest_three_branches_in_100_nm_grains": 42, "lattice_thermal_diffusivity_mm2_per_s": 10, "isochoric_heat_capacity_MJ_per_m3_K": 1.35, "heat_carriers": {"median_free_path_nm": 98, "median_speed_km_per_s": 2.0, "median_lifetime_ps": 50, "percent_of_heat_capacity_that_carries_half_the_heat": 2.2}, "frequency_below_which_heat_is_carried_cm-1": {"50%": 46, "90%": 98}, "percent_of_heat_by_frequency_cm-1": {"0 to 20": 17, "20 to 40": 27, "40 to 60": 21, "60 to 80": 13, "80 to 100": 13, "100 to 120": 6, "over 120": 3}, "percent_of_heat_by_branch": {"1": 21, "2": 22, "3": 18, "4": 7, "5": 4, "6": 7, "7 to 24": 21}, "modes_that_carry_the_most_heat": [{"branch": 3, "at": "q = (1/17, 1/7, 1/11)", "equivalent_wavevectors": 8, "frequency_cm-1": 37, "speed_km_per_s": 4.0, "lifetime_ps": 94, "percent_of_heat": 1.9}, {"branch": 2, "at": "q = (0, 0, 1/11)", "equivalent_wavevectors": 2, "frequency_cm-1": 13, "speed_km_per_s": 2.5, "lifetime_ps": 660, "percent_of_heat": 1.7}, {"branch": 3, "at": "q = (1/17, 0, 0)", "equivalent_wavevectors": 2, "frequency_cm-1": 20, "speed_km_per_s": 4.2, "lifetime_ps": 270, "percent_of_heat": 1.7}, {"branch": 3, "at": "q = (0, 1/7, 1/11)", "equivalent_wavevectors": 4, "frequency_cm-1": 34, "speed_km_per_s": 4.5, "lifetime_ps": 110, "percent_of_heat": 1.6}, {"branch": 1, "at": "q = (0, 0, 1/11)", "equivalent_wavevectors": 2, "frequency_cm-1": 13, "speed_km_per_s": 2.5, "lifetime_ps": 650, "percent_of_heat": 1.6}, {"branch": 2, "at": "q = (1/17, 0, 0)", "equivalent_wavevectors": 2, "frequency_cm-1": 12, "speed_km_per_s": 2.5, "lifetime_ps": 630, "percent_of_heat": 1.4}, {"branch": 3, "at": "q = (0, 1/7, 0)", "equivalent_wavevectors": 2, "frequency_cm-1": 24, "speed_km_per_s": 4.3, "lifetime_ps": 160, "percent_of_heat": 1.4}, {"branch": 1, "at": "q = (1/17, 1/7, 0)", "equivalent_wavevectors": 4, "frequency_cm-1": 18, "speed_km_per_s": 2.4, "lifetime_ps": 320, "percent_of_heat": 1.3}], "heat_capacity_weighted_anharmonic_linewidth_percent_of_frequency": 0.63, "cubic_forces_at_classical_thermal_displacements_percent_of_harmonic": 19, "four_phonon_percent_of_heat_carrying_phonons_scattering": 12, "tunnelling_percent_of_conductivity": 0}, "ground_state": {"method": "r²SCAN+rVV10", "program": "dft", "energy_above_hull_meV_per_atom": 49, "magnetic_order": "none"}, "notes_on_the_results": {"notes": ["The conductivity would be 16% higher without four-phonon scattering, and 3% lower in the relaxation-time approximation.", "Our own correction for the longest sound waves, which phono3py's mesh samples poorly, gives 9% of the conductivity.", "By the fitted force constants, the lowest optical mode at Γ is 48 cm⁻¹, moving the atoms mostly along a, with 84% of its kinetic energy on Te (82% on Te2) and 16% on Mg; and the lowest mode of the waves that double the cell, at q = (0, 1/2, 0), is 28 cm⁻¹, moving the atoms mostly along a, with 90% of its kinetic energy on Te (58% on Te1 and 32% on Te2). Under 40 cm⁻¹ the fit can be off by tens of cm⁻¹, and can hide a weak instability.", "A separate calculation of its harmonic spectrum, by frozen waves, found no imaginary mode at its own wavevectors."]}, "run_times": {"this_property": ["Drawing of randomly displaced supercells: 1 s on 4 vCPUs (Intel Xeon).", "r²SCAN+rVV10 single point, 172 runs: from 6 s (24 atoms, 12 k-points) to 31 s (40 atoms, 24 k-points) on 16 vCPUs (AMD EPYC), summing to 33 min.", "r²SCAN+rVV10 single point, 10 runs: from 18 s (24 atoms, 8 k-points) to 27 s (32 atoms, 6 k-points) on 4 vCPUs (AMD EPYC), summing to 3.5 min.", "r²SCAN DFPT permittivity and Born charges with their ground state (8 atoms, 80 k-points, further k-points of its own for the field's response): 32 s on 16 vCPUs (AMD EPYC).", "phono3py and FourPhonon, phonon Boltzmann transport with three-phonon scattering and randomly sampled four-phonon processes, after a fit of force constants to given forces (8 atoms, 1,309 three-phonon q-points): 5.1 min on 16 vCPUs (AMD EPYC).", "Together these used 11 vCPU-hours."]}}